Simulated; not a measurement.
{"formula": "Cu2As4S3Cl2", "space_group": "P2_1/m", "property": "spin–orbit splittings at the band edges", "method": {"name": "r²SCAN with spin–orbit coupling", "program": "dft", "known_error": "In our tests on 11 semiconductors with no atom heavier than tellurium, r²SCAN's split-off energies were typically 5% under the measured ones (in Carrier and Wei, arXiv:cond-mat/0403409), while its gaps are usually too narrow, and its spin splittings have had only one test against measurement (Sakano et al., arXiv:1205.3005)."}, "notes": ["The bands, and so the gap, were made self-consistent with spin–orbit coupling, with no atom moved.", "The crystal has an inversion, which with time reversal keeps every level twofold, so no band's spins are split.", "Coordinates of k are in the reciprocal axes of the conventional cell.", "The remaining notes are on the crystal's structure and ground state.", "r²SCAN binds monovalent Cu in halides too weakly against divalent Cu and the metal, by 0.3 to 0.5 eV for each Cu atom in our tests against measurement. So it makes the real CuCl, CuBr and CuI unstable, and halides with less Cu too stable.", "r²SCAN+rVV10 puts Cu's and Ag's filled d levels too high, so such a compound's gap is typically 0.6 to 1.1 eV too narrow, and can close."], "structure": {"cell": {"a": 6.144, "b": 6.897, "c": 11.793, "beta": 102.91}, "sites": [["Cu", "4f", 0.0573, 0.0321, 0.1901], ["As", "2e", 0.4931, 0.25, 0.898], ["As", "2e", 0.5784, 0.25, 0.5958], ["As", "4f", 0.2379, 0.0691, 0.6086], ["S", "2e", 0.7609, 0.25, 0.7866], ["S", "4f", 0.304, -0.0022, 0.8003], ["Cl", "2e", 0.1081, 0.25, 0.0507], ["Cl", "2e", 0.2093, 0.25, 0.3512]], "relaxed_in": "r²SCAN+rVV10", "starting_structure": "a calculated one from the Materials Project"}, "values": {"r²SCAN_gap_without_the_coupling_eV": 1.62, "r²SCAN_gap_with_the_coupling_eV": 1.61, "valence_top_at": "near k = (0.08, 0, 0.17)", "conduction_bottom_at": "Γ", "valence_spin_splitting_meV": 0, "valence_spin_splitting_coefficient_α_eV_Å": 0, "conduction_spin_splitting_meV": 0, "conduction_spin_splitting_coefficient_α_eV_Å": 0}, "ground_state": {"method": "r²SCAN+rVV10", "program": "dft", "energy_above_hull_meV_per_atom": 33, "magnetic_order": "none"}, "notes_on_the_results": {"notes": ["Without the coupling, neither edge is a threefold level that lies clear of the other bands, so no split-off energy is given."]}, "run_times": {"this_property": ["r²SCAN single point (22 atoms, 24 k-points): 26 s on 4 vCPUs (AMD EPYC).", "r²SCAN single point (22 atoms, 90 k-points): 14 s on 16 vCPUs (AMD EPYC).", "r²SCAN single point with band energies, 2 runs (22 atoms, 24 k-points): 9 s (bands at 17 k-points) and 17 s (bands at 75 k-points) on 16 vCPUs (AMD EPYC).", "r²SCAN single point with band energies (22 atoms, 24 k-points, bands at 11 k-points): 26 s on 4 vCPUs (AMD EPYC).", "r²SCAN+SOC single point with band energies (22 atoms, 24 k-points, with a search for the band edges over many further k-points): 30 s on 16 vCPUs (AMD EPYC).", "Together these used 22 vCPU-minutes."]}}